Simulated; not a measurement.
{"formula": "Ni3Pd2Pt", "space_group": "P-1", "property": "plasma frequency and Fermi velocity", "method": {"name": "r²SCAN", "program": "The DFT code and BoltzTraP2 26.3.1", "known_error": "In our tests on 28 metals, its plasma frequencies missed the measured ones by 13% in the median and were mostly too high, most of all in the magnets Fe and FeSn, at 1.7 and 2.6 times the measured."}, "notes": ["BoltzTraP2 interpolated the bands from 5044 irreducible k-points. The sums over the Fermi surface are at 300 K, without spin–orbit coupling. The plasma frequency is Drude's, unscreened. All electrons are taken to have one mean free path λ, which isn't calculated. Correlations that make electrons heavier are left out.", "These are the figures of the magnetic order that is given, and can change much with that order.", "The remaining notes are on the crystal's structure and ground state.", "r²SCAN can give a metal moments that are too large, or that the real one lacks, and can choose the wrong order."], "values": {"plasma_frequency_eV": 4.8, "rms_fermi_velocity_1e5_m_per_s": 3.53, "resistivity_times_mean_free_path_1e-16_ohm_m2": 10.3, "lowest_plasma_frequency_eV": 4.31, "highest_plasma_frequency_eV": 5.11, "resistivity_times_mean_free_path_along_best_axis_1e-16_ohm_m2": 9.02, "resistivity_times_mean_free_path_along_worst_axis_1e-16_ohm_m2": 12.9, "spin_polarisation_of_current_percent": 50}, "structure": {"cell": {"a": 4.617, "b": 5.228, "c": 6.491, "alpha": 91.54, "beta": 91.46, "gamma": 91.65}, "sites": [["Ni", "2i", 0.0703, 0.37, 0.3349], ["Ni", "2i", 0.2326, 0.6279, 0.999], ["Ni", "2i", 0.4084, 0.883, 0.6679], ["Pd", "2i", 0.2587, 0.1395, 0.0117], ["Pd", "2i", 0.4194, 0.3947, 0.6752], ["Pt", "2i", 0.0944, 0.8694, 0.3388]], "relaxed_in": "r²SCAN", "starting_structure": "a calculated one from the Alexandria database"}, "ground_state": {"method": "r²SCAN", "program": "dft", "energy_above_hull_meV_per_atom": 47, "magnetic_order": "ferromagnetic"}, "notes_on_the_results": {"notes": ["The plasma frequency is 5.11 eV at 8° from [011], 4.95 at 13° from [01−1] and 4.31 at 8° from the normal to the bc plane, with a root mean square of 4.80.", "The resistivity times λ is 9.02 × 10⁻¹⁶ Ω m² at 10° from b, 9.80 at 15° from c and 12.9 at 16° from the normal to the bc plane, with a harmonic mean of 10.3.", "The mean plasma frequency is 4.16 eV for the majority spin and 2.40 eV for the minority spin, which add in squares. In these sums the two spins have 0.14 and 0.78 states per eV and atom, with root-mean-square velocities of 7.76 and 1.92 × 10⁵ m/s. With one relaxation time, the current's spin polarisation is 50%, in favour of the majority spin."]}, "run_times": {"this_property": ["r²SCAN single point with band energies, 28 runs (12 atoms, 560 k-points, spin-polarised): from 46 s (bands at 301 k-points) to 3.9 min (bands at 300 k-points) on 16 vCPUs, summing to 49 min.", "BoltzTraP2, band interpolation and Boltzmann transport, 3 runs (12 atoms, 25 bands): from 15 s (226 irreducible k-points) to 41 s (1,802 irreducible k-points) on 4 vCPUs (AMD EPYC), summing to 79 s.", "BoltzTraP2, band interpolation and Boltzmann transport (12 atoms, 25 bands, 5,044 irreducible k-points): 70 s on 32 vCPUs (AMD EPYC).", "Together these used 14 vCPU-hours."]}}